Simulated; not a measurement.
{"formula": "Y4Mg3Fe", "space_group": "P4/mmm", "property": "plasma frequency and Fermi velocity", "method": {"name": "r²SCAN", "program": "The DFT code and BoltzTraP2 26.3.1", "known_error": "In our tests on 28 metals, its plasma frequencies missed the measured ones by 13% in the median and were mostly too high, most of all in the magnets Fe and FeSn, at 1.7 and 2.6 times the measured."}, "notes": ["BoltzTraP2 interpolated the bands from 676 irreducible k-points. The sums over the Fermi surface are at 300 K, without spin–orbit coupling, averaged over magnetic domains. The plasma frequency is Drude's, unscreened. All electrons are taken to have one mean free path λ, which isn't calculated. Correlations that make electrons heavier are left out.", "These are the figures of the magnetic order that is given, and can change much with that order.", "The remaining notes are on the crystal's structure and ground state.", "r²SCAN puts the magnetic metals Cr, Fe and Co too low in energy beside many of their compounds, so one that has been made can seem unstable, most of all where that element is among its competing phases.", "r²SCAN can give a metal moments that are too large, or that the real one lacks, and can choose the wrong order."], "caution": "The crystal's structure or ground state is in some doubt; see the notes after the results.", "structure": {"cell": {"a": 3.65, "c": 15.627}, "sites": [["Y", "2g", 0, 0, 0.1297], ["Y", "2g", 0, 0, 0.3965], ["Mg", "1c", 0.5, 0.5, 0], ["Mg", "2h", 0.5, 0.5, 0.2606], ["Fe", "1d", 0.5, 0.5, 0.5]], "relaxed_in": "r²SCAN", "starting_structure": "a guess, made by putting other elements into a known structure and scaling its cell"}, "values": {"plasma_frequency_eV": 2.38, "rms_fermi_velocity_1e5_m_per_s": 2.49, "resistivity_times_mean_free_path_1e-16_ohm_m2": 24.4, "lowest_plasma_frequency_eV": 1.58, "highest_plasma_frequency_eV": 2.69, "resistivity_times_mean_free_path_along_best_axis_1e-16_ohm_m2": 19.4, "resistivity_times_mean_free_path_along_worst_axis_1e-16_ohm_m2": 50.1}, "ground_state": {"method": "r²SCAN", "program": "dft", "energy_above_hull_meV_per_atom": 65, "magnetic_order": "antiferromagnetic", "kind_of_order_is_decided_in_this_method": false}, "notes_on_the_results": {"notes": ["The plasma frequency is 2.69 eV in the ab plane and 1.58 along c, with a root mean square of 2.38. On their own k-mesh, these sums have 0.91 states per eV and atom at the Fermi level.", "The resistivity times λ is 19.4 × 10⁻¹⁶ Ω m² in the ab plane and 50.1 along c, with a harmonic mean of 24.4.", "The remaining notes are on the crystal's structure and ground state.", "The crystal's relaxation moved far from the starting structure.", "The magnetic order is undecided, since the lowest states are too close to rank with confidence.", "In its magnetic order, a distortion strains the crystal by up to 1.1%, which is averaged out in the structure that is given.", "The search for the ground state has two passes, and its times and messages cover both. That descent is used where it ends clearly lower. The competing phases had no such descent, so a magnetic one may have a lower state too, which would raise the crystal against it.", "The filling of the orbitals can lower the symmetry, and so split sites and k-points that would be equivalent. The space group, polarity and names of k-points here are those of the structure with any slight distortion averaged out. To within 0.01 Å, the relaxed atoms themselves have the space group Pmmm."]}, "run_times": {"this_property": ["r²SCAN single point with band energies, 2 runs (16 atoms, 220 k-points, spin-polarised): 3.7 min (bands at 120 k-points) and 4.1 min (bands at 50 k-points) on 4 vCPUs (Intel Xeon).", "r²SCAN single point with band energies, 6 runs (16 atoms, 220 k-points, spin-polarised): from 81 s (bands at 281 k-points) to 3.3 min (bands at 320 k-points) on 16 vCPUs (Intel Xeon), summing to 14 min.", "BoltzTraP2, band interpolation and Boltzmann transport, 4 runs (16 atoms, 30 bands): from 5 s (50 irreducible k-points) to 11 s (281 irreducible k-points) on 4 vCPUs, summing to 35 s.", "Together these used 4.4 vCPU-hours."]}}